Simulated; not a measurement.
{"formula": "Ca15NiIr4O24", "space_group": "C2", "property": "Mössbauer parameters", "of": {"nucleus": "193Ir"}, "method": {"name": "r²SCAN", "program": "dft", "known_error": "These runs use the DFT code's usual PAW data, as the ground state did."}, "notes": ["The hyperfine field rests on the calculated magnetic order, leaves out its orbital and dipolar parts, which can be as large, and isn't given as a value. It has hardly been tested at this nucleus, and may be several times off.", "Spin–orbit coupling is left out, which can move the gradients at and beside Ir. In our tests it moved some heavy elements' by next to nothing, and Bi's in Bi₂Se₃ by over half.", "The gradients are those of the magnetic state, whose order, uneven filling of the orbitals or slight distortion can give a site a gradient or an asymmetry that the structure's symmetry forbids.", "The gradient at Ir depends on how its open d shell is filled, which spin–orbit coupling, left out here, can change. In our tests on four salts of Fe with nearly degenerate d orbitals, the splittings were mostly 1.6 to 3 times too large.", "The remaining notes are on the crystal's structure and ground state.", "The magnetic orders were compared without spin–orbit coupling, which is strong on Ir, and can change which is lowest.", "r²SCAN+U can choose the wrong magnetic order, or give one to a crystal that really has none."], "caution": "The crystal's structure or ground state is in some doubt; see the notes after the results.", "structure": {"cell": {"a": 9.133, "b": 9.336, "c": 12.966, "beta": 91.13}, "sites": [["Ca", "2a", 0, 0, 0], ["Ca", "2a", 0, 0.3634, 0], ["Ca", "2b", 0, 0.3566, 0.5], ["Ca", "4c", 0.0026, 0.4993, 0.25], ["Ca", "4c", 0.0015, 0.1371, 0.255], ["Ca", "4c", 0.1766, 0.8239, 0.3227], ["Ca", "4c", 0.1801, 0.6824, 0.0703], ["Ca", "4c", 0.1821, 0.6831, 0.567], ["Ca", "4c", 0.1815, 0.8175, 0.8189], ["Ni", "2b", 0, 1.0046, 0.5], ["Ir", "4c", 0.2485, 0.0011, 0.6232], ["Ir", "4c", 0.2501, 0.5006, 0.874], ["O", "4c", 0.0606, 0.8944, 0.638], ["O", "4c", 0.0623, 0.8892, 0.1568], ["O", "4c", 0.0665, 0.6134, 0.4018], ["O", "4c", 0.064, 0.6129, 0.9026], ["O", "4c", 0.1216, 0.1695, 0.5812], ["O", "4c", 0.1316, 0.3249, 0.8364], ["O", "4c", 0.1311, 0.1761, 0.0879], ["O", "4c", 0.1313, 0.3238, 0.3382], ["O", "4c", 0.2331, 0.9428, 0.4756], ["O", "4c", 0.24, 0.5659, 0.7271], ["O", "4c", 0.2418, 0.9355, 0.9781], ["O", "4c", 0.2459, 0.5611, 0.2276]], "relaxed_in": "r²SCAN+U (U = 2.4 eV on Ni)", "starting_structure": "a calculated one from the Materials Project"}, "values": {"sites": {"Ir1": {"isomer_shift_mm_per_s": -0.75, "quadrupole_splitting_mm_per_s": -4.23, "Vzz_1e21_V_per_m2": -26.5, "asymmetry": 0.48, "Vzz_axis": "at 75° to its shortest bond (to O)", "contact_hyperfine_field_T": null}, "Ir2": {"isomer_shift_mm_per_s": -0.74, "quadrupole_splitting_mm_per_s": -3.98, "Vzz_1e21_V_per_m2": -24.3, "asymmetry": 0.62, "Vzz_axis": "at 79° to its shortest bond (to O)", "contact_hyperfine_field_T": null}}, "mean_isomer_shift_mm_per_s": -0.75}, "ground_state": {"method": "r²SCAN+U", "program": "dft", "energy_above_hull_meV_per_atom": 42, "magnetic_order": "ferrimagnetic", "kind_of_order_is_decided_in_this_method": false}, "notes_on_the_results": {"notes": ["The parameters are for atoms at rest. Velocities are for the γ ray of 73 keV. They are calculated without the U, on the structure and in the magnetic order that r²SCAN+U gave. The splitting has the sign of eQVzz, for the ground level's tabulated quadrupole moment Q of +751 mb (Stone, IAEA, INDC(NDS)-0833, 2021). A site's number counts its element's sites in the structure's order.", "At Ir1 the calculation gives a contact hyperfine field of −24.3 T, counted as positive along the crystal's net spin moment.", "At Ir2 the calculation gives a contact hyperfine field of −29.4 T, counted as positive along the crystal's net spin moment.", "By Löwdin's projections in the DFT code, Ir1's d orbitals hold 7.07 electrons, and dxy + dx²−y² − (dxz + dyz)/2 − dz² is −0.32, with z along the axis of Vzz; Ir2's d orbitals hold 7.07 electrons, and dxy + dx²−y² − (dxz + dyz)/2 − dz² is −0.38, with z along the axis of Vzz. These counts move charge from anions to cations, so they compare only between sites with like neighbours, and to about 0.03 electron. A positive imbalance makes Vzz more positive, but uneven p orbitals, which aren't counted, often outweigh it.", "The isomer shift is against Ir metal, from the density at the nucleus by a straight line that is fitted to the measured shifts of 7 sites. So few sites make the known error itself unsure, and five of them are complex ions, which we calculated in salts of our own choice.", "The remaining notes are on the crystal's structure and ground state.", "The magnetic order is undecided, since the lowest states are too close to rank with confidence.", "The electrons with a U may settle in several states, and this is the lowest that a search found in this cell.", "The crystal comes out as a metal with its U, which suits insulators: a U favours moments, and an order of charges or orbitals that would open a gap can be missed.", "We don't give the band gap with spin–orbit coupling, which is in doubt."]}, "run_times": {"this_property": ["r²SCAN single point with electric field gradients (44 atoms, 192 k-points, spin-polarised): 4.4 min on 16 vCPUs (Intel Xeon).", "r²SCAN single point with electric field gradients on a coarser k-mesh as a check (44 atoms, 100 k-points, spin-polarised): 3.7 min on 16 vCPUs (Intel Xeon).", "r²SCAN single point, 3 runs (44 atoms, spin-polarised): from 53 s (16 k-points) to 9.0 min (192 k-points) on 16 vCPUs, summing to 17 min.", "Together these used 6.8 vCPU-hours."]}}